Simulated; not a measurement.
{"formula": "Al4SbAs3", "space_group": "P-43m", "property": "Mössbauer parameters", "of": {"nucleus": "121Sb"}, "method": {"name": "r²SCAN+rVV10", "program": "dft", "known_error": "In our tests its isomer shifts missed 16 measured ones by 0.5 mm/s on average, and its quadrupole couplings missed 83 measured ones of various elements, three of them Sb's, by 10% in the median."}, "notes": ["The parameters are for atoms at rest. Velocities are for the γ ray of 37.13 keV.", "The isomer shift is against InSb, from the density at the nucleus by a straight line that is fitted to the measured shifts of 16 sites. In our tests that line put InSb itself at +0.47 mm/s, and not at zero. How well it ranks similar crystals hasn't been tested.", "The values leave out spin–orbit coupling.", "The remaining notes are on the crystal's structure and ground state.", "Without spin–orbit coupling, a narrow gap in r²SCAN+rVV10 of a compound of Sb, Te, Hg or Tl can be too wide as well as too narrow.", "With spin–orbit coupling a gap in r²SCAN+rVV10 is usually too narrow, so it needn't be nearer the real one than the gap without."], "values": {"sites": {"Sb": {"isomer_shift_mm_per_s": 1.76, "quadrupole_coupling_mm_per_s": 0}}}, "structure": {"cell": {"a": 5.79}, "sites": [["Al", "4e", 0.2591, 0.2591, 0.2591], ["Sb", "1a", 0, 0, 0], ["As", "3c", 0, 0.5, 0.5]], "relaxed_in": "r²SCAN+rVV10", "starting_structure": "an ordered model of a disordered alloy, made by putting other elements into a structure from the Materials Project or the Crystallography Open Database and relaxing it with the learned potential PET-OMat"}, "ground_state": {"method": "r²SCAN+rVV10", "program": "dft", "energy_above_hull_meV_per_atom": 30, "magnetic_order": "none"}, "notes_on_the_results": {"notes": ["By Löwdin's projections, Sb's valence shell holds 1.37 s and 3.71 p electrons. These counts move charge from anions to cations, so they compare only between sites with like neighbours, and to about 0.03 electron. In a few test crystals an s electron was worth about −19 mm/s of shift, and a p electron +1."]}, "run_times": {"this_property": ["r²SCAN+rVV10 single point with electric field gradients (8 atoms, 256 k-points): 7 s on 4 vCPUs (AMD EPYC).", "r²SCAN+rVV10 single point (8 atoms, 256 k-points): 12 s on 4 vCPUs (AMD EPYC).", "Together these used 76 vCPU-seconds."]}}